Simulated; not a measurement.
{"formula": "Ba2Ti3Se8", "space_group": "C2/m", "property": "spin–orbit splittings at the band edges", "method": {"name": "r²SCAN with spin–orbit coupling", "program": "dft", "known_error": "In our tests on 11 semiconductors with no atom heavier than tellurium, r²SCAN's split-off energies were typically 5% under the measured ones (in Carrier and Wei, arXiv:cond-mat/0403409), while its gaps are usually too narrow, and its spin splittings have had only one test against measurement (Sakano et al., arXiv:1205.3005)."}, "notes": ["The bands, and so the gap, were made self-consistent with spin–orbit coupling, with no atom moved.", "The crystal has an inversion, which with time reversal keeps every level twofold, so no band's spins are split."], "caution": "Some of these results are doubtful; see the notes after them.", "structure": {"cell": {"a": 15.352, "b": 7.495, "c": 6.617, "beta": 107.14}, "sites": [["Ba", "4i", 0.2556, 0, 0.8189], ["Ti", "2a", 0, 0, 0], ["Ti", "4h", 0, 0.2608, 0.5], ["Se", "4i", 0.0963, 0, 0.3882], ["Se", "4i", 0.3932, 0, 0.539], ["Se", "8j", 0.0934, 0.2412, 0.8905]], "relaxed_in": "r²SCAN+rVV10", "starting_structure": "a calculated one from the Alexandria database"}, "values": {"r²SCAN_gap_without_the_coupling_eV": 0.57, "r²SCAN_gap_with_the_coupling_eV": 0.51, "valence_top_at": "Γ", "conduction_bottom_at": "Γ", "valence_spin_splitting_meV": 0, "valence_spin_splitting_coefficient_α_eV_Å": 0, "conduction_spin_splitting_meV": 0, "conduction_spin_splitting_coefficient_α_eV_Å": 0}, "ground_state": {"method": "r²SCAN+rVV10", "program": "dft", "energy_above_hull_meV_per_atom": 106, "magnetic_order": "none"}, "notes_on_the_results": {"notes": ["Without the coupling, the valence edge at Γ has three levels within 542 meV. With it, the second pair of levels there lies 237 meV lower than the first, and the third 701 meV lower. The closest fit to one threefold level has a split-off energy of 393 meV. That doesn't count as a value, since levels so far apart may be unrelated, and fit by chance.", "Without the coupling, the conduction edge isn't a threefold level that lies clear of the other bands, so it gets no split-off energy.", "The remaining notes are on the crystal's structure and ground state.", "At its size, the gap in r²SCAN+rVV10 is typically 20 to 40% too narrow, by our tests, and can be under half the real one."]}, "run_times": {"this_property": ["r²SCAN single point, 2 runs (13 atoms): 9 s (30 k-points) and 21 s (120 k-points) on 4 vCPUs (AMD EPYC).", "r²SCAN single point with band energies, 2 runs (13 atoms, 75 k-points): 8 s (bands at 21 k-points) and 17 s (bands at 116 k-points) on 16 vCPUs (AMD EPYC).", "r²SCAN single point with band energies, 2 runs (13 atoms, 75 k-points, bands at 10 k-points): 20 s each on 4 vCPUs (AMD EPYC).", "r²SCAN+SOC single point with band energies (13 atoms, 48 k-points, with a search for the band edges over many further k-points): 27 s on 16 vCPUs (AMD EPYC).", "Together these used 19 vCPU-minutes."]}}